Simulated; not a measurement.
{"formula": "La2Sn3", "space_group": "P4/mbm", "property": "Bader charges", "method": {"name": "r²SCAN, with Bader's analysis of the density", "program": "our DFT code", "known_error": "In our tests on over 100 crystals, our DFT code's and VASP's mean charges of an element differed by 0.01 e in the median, and by about 0.3 e at most, in perchlorates, where our DFT code's match a calculation with all the electrons."}, "notes": ["Sites are numbered by element in the order of the structure's list, and are given only where an element's atoms differ by 0.05 e or more.", "A Bader charge is not an oxidation state: in a salt it's usually smaller, and in an alloy it also counts how the atoms share the space.", "Our own script averages the atoms' charges, and gives any maximum of the density on a bond between two like atoms of a non-metal or metalloid to those atoms.", "Electrons between the atoms, as in an electride, count as an atom's unless the density has a maximum there.", "The values leave out spin–orbit coupling."], "caution": "The crystal's structure or ground state is in some doubt; see the notes after the results.", "values": {"mean_charges_e": {"La": 1.38, "Sn": -0.92}, "charges_of_unlike_sites_e": {"Sn1": -0.6, "Sn2": -1.08}, "mean_basin_volumes_Å3": {"La": 25.7, "Sn": 34.2}}, "structure": {"cell": {"a": 8.089, "c": 4.709}, "sites": [["La", "4g", 0.1782, 0.6782, 0], ["Sn", "2b", 0, 0, 0.5], ["Sn", "4h", 0.3744, 0.8744, 0.5]], "relaxed_in": "r²SCAN", "starting_structure": "a calculated one from the Alexandria database"}, "ground_state": {"method": "r²SCAN", "program": "our DFT code", "energy_above_hull_meV_per_atom": 45, "magnetic_order": "none"}, "notes_on_the_results": {"notes": ["The remaining notes are on the crystal's structure and ground state.", "The crystal lies 45 meV per atom above another structure of this formula, one from the Materials Project in space group P-1."]}, "run_times": {"this_property": ["Our DFT code, r²SCAN single point with Bader charges (10 atoms, 300 k-points): 20 s on 4 vCPUs (AMD EPYC)."]}}